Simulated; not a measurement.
{"formula": "Fe3Ir", "space_group": "Fm-3m", "property": "surface energy and work function", "of": {"face": "(1 1 0)", "termination": "Fe3Ir, with Fe3Ir at 2.08 Å beneath it as cut"}, "method": {"name": "r²SCAN on a slab", "program": "dft", "known_error": "In our r²SCAN tests on four faces of Fe and Ni, work functions were 0.25 to 1.0 eV too low, and Fe's mean surface energy matched measurement; other magnets' are untested."}, "notes": ["The slab was started in the crystal's magnetic order, and no other was tried at the face.", "The surface stress is rough: in our test on one face of a metal, it went from 0.8 to 1.9 N/m with the mesh and the thickness.", "The moments are sizes, for each element's outermost atoms, however deep those lie. Each is within a sphere whose radius is about 0.4 of its atom's shortest bond, so a change in that bond at the face changes the value by that alone.", "The cut breaks 32.7 Fe–Fe (2.55 to 2.94 Å) and 32.7 Fe–Ir (2.55 to 2.94 Å) bonds per nm², for the two new faces together.", "The slab is bare and stoichiometric. A learned potential (PET-OMat) chose its cut and starting positions, from which r²SCAN relaxed it. A reconstruction may have been missed, and no other thickness was tried.", "The values leave out spin–orbit coupling.", "The remaining notes are on the crystal's structure and ground state.", "r²SCAN puts the magnetic metals Cr, Fe and Co too low in energy beside many of their compounds, so one that has been made can seem unstable, most of all where that element is among its competing phases.", "The magnetic orders were compared without spin–orbit coupling, which is strong on Ir, and can change which is lowest.", "r²SCAN can give a metal moments that are too large, or that the real one lacks, and can choose the wrong order."], "caution": "Some of these results are doubtful; see the notes after them.", "values": {"surface_energy_J_per_m2": 2.53, "work_function_eV": 4.9, "tensile_surface_stress_averaged_over_directions_N_per_m": 2.6, "outer_atoms_move_out_from_slab_middle_A": {"Fe": 0.02, "Ir": -0.09}, "moment_within_spheres_of_topmost_atoms_μB": {"Fe": 3.16, "Ir": 0.87}, "their_moment_within_spheres_in_the_crystal_μB": {"Fe": 3.02, "Ir": 0.9}}, "structure": {"cell": {"a": 5.882}, "sites": [["Fe", "4a", 0, 0, 0], ["Fe", "8c", 0.25, 0.25, 0.25], ["Ir", "4b", 0.5, 0.5, 0.5]], "relaxed_in": "r²SCAN", "starting_structure": "a calculated one from the Alexandria database", "slab": {"atoms": 20, "thickness_A": 10.4, "surface_cell": {"a": 4.16, "b": 5.88, "gamma": 90.0}}}, "ground_state": {"method": "r²SCAN", "program": "dft", "energy_above_hull_meV_per_atom": 7, "magnetic_order": "ferromagnetic"}, "notes_on_the_results": {"notes": ["Those differ slightly, which adds to the error of any difference between the runs, and can by itself fail a check.", "The remaining notes are on the crystal's structure and ground state.", "The crystal lies 7 meV per atom above another structure of this formula, one built by analogy with a form of Fe₃Co, in space group P4/mmm."]}, "run_times": {"this_property": ["The learned potential PET-OMat, first guess at the structure, which DFT may not use (4 atoms): 8 s on 4 vCPUs (AMD EPYC).", "The learned potential PET-OMat, screening and relaxations of candidate slabs, 3 runs (at most 96 atoms): from 28 s (1 face) to 41 s (7 faces) on 16 vCPUs, summing to 1.8 min.", "r²SCAN relaxation in a fixed cell, 4 runs (spin-polarised, cell with vacuum): from 17 s (12 atoms, 81 k-points, 4 steps) to 2.3 min (32 atoms, 45 k-points, 6 steps) on 16 vCPUs (AMD EPYC), summing to 3.9 min.", "r²SCAN single point, 6 runs (spin-polarised): from 18 s (12 atoms, 169 k-points, cell with vacuum) to 1.8 min (32 atoms, 91 k-points, cell with vacuum) on 16 vCPUs (AMD EPYC), summing to 5.8 min.", "r²SCAN single point, 3 runs (4 atoms, spin-polarised): from 58 s (3,887 k-points) to 2.0 min (4,160 k-points) on 4 vCPUs (AMD EPYC), summing to 4.0 min.", "r²SCAN relaxation in a fixed cell (16 atoms, 81 k-points, spin-polarised, cell with vacuum, 6 steps): 8.0 min on 16 vCPUs (AMD EPYC).", "r²SCAN single point (16 atoms, 169 k-points, spin-polarised, cell with vacuum): 2.1 min on 16 vCPUs (AMD EPYC).", "Together these used 6.0 vCPU-hours.", "These runs were for 5 cuts of its faces together."]}}